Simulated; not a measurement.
{"formula": "Ti2WO6", "space_group": "C2/m", "property": "vacancy", "of": {"defect": "Ti vacancy", "charge": 0}, "method": {"name": "r²SCAN+U (U = 1.4 eV on Ti and 3 eV on W) supercell, relaxed in a fixed cell", "program": "dft", "known_error": ""}, "notes": ["It is in a ferromagnetic supercell of 72 atoms that repeats every 10.0 Å.", "With a U, the energy of elemental Ti has a shift that is fitted to measured formation enthalpies.", "In the compound the chemical potential of Ti is at most its element's, and wherever it is lower, the vacancy costs less by as much.", "Only the neutral defect was calculated, though in a crystal with a gap a charged one may cost less.", "The values leave out spin–orbit coupling.", "The remaining notes are on the crystal's structure and ground state.", "The gap in r²SCAN+U may be too narrow, but a U on Mo or W can also open a gap in a crystal that is really a metal.", "The magnetic orders were compared without spin–orbit coupling, which is strong on W, and can change which is lowest.", "r²SCAN+U can choose the wrong magnetic order, or give one to a crystal that really has none.", "With a U, an order of the d orbitals can distort a crystal far more than it really does."], "caution": "Some of these results are doubtful; see the notes after them.", "structure": {"cell": {"a": 5.029, "b": 8.639, "c": 4.423, "beta": 90.74}, "sites": [["Ti", "4g", 0, 0.3354, 0], ["W", "2c", 0, 0, 0.5], ["O", "4i", 0.3442, 0, 0.2352], ["O", "8j", 0.166, 0.1675, 0.7626]], "relaxed_in": "r²SCAN+U (U = 1.4 eV on Ti and 3 eV on W)", "starting_structure": "a calculated one from the Alexandria database"}, "values": {"formation_energy_with_its_atom_put_in_its_element_eV": 4.61, "element_as": "Ti's fitted energy", "change_of_net_moment_muB": -4.0}, "ground_state": {"method": "r²SCAN+U", "program": "dft", "energy_above_hull_meV_per_atom": 56, "magnetic_order": "ferromagnetic"}, "notes_on_the_results": {"notes": ["Those differ slightly, which adds to the error of any difference between the runs, and can by itself fail a check.", "Relaxing moves the nearest atoms: 6 O by 0.13 to 0.28 Å outwards.", "The crystal's gap in r²SCAN+U is 0.43 eV, and the vacancy leaves no level deep in it, and no free electrons or holes.", "If Ti's charge in the crystal is +4, as was assumed, its vacancy leaves four holes. A U can hold them on single atoms, so relaxations were started with them on chosen atoms, and with none chosen. In the lowest, they go mainly to 3 W at 3.6 Å and 1 W at 3.7 Å from the empty site. The moment within those atoms' spheres is 0.4 μB, against 0.9 in the crystal. Every start ended in that state. No start put a lone hole on a single anion. Other placements may be lower.", "One Ti lies 6.7 Å away, about as far as the supercell reaches, yet its bond to one O, which is 5.6 Å from the defect, goes from 1.93 to 2.04 Å. So the distortion may be that of the defect and its copies together, and a lone one's may differ. A learned potential (PET-OMat) gave DFT its first guess, and found no other low minimum by pushing the atoms around this vacancy. Five further starting structures for DFT had a new bond or two between the vacancy's anions, or one anion moved into the empty site. Those gave no clearly lower form. Also relaxed: the same site from a starting structure with bonded anions, 0.03 eV higher (its largest move is O's 0.31 Å).", "The remaining notes are on the crystal's structure and ground state.", "The crystal's structure is within 0.1 Å of space group P-31m.", "The crystal's relaxation began in space group P-31m with 9 atoms in the primitive cell, and didn't keep that symmetry.", "The gap depends on the magnetic order: on the k-points of the final runs in r²SCAN+U, an order with opposed spins at +1.7 meV per W has a gap about 0.5 eV wider than the given order's."]}, "run_times": {"this_property": ["The learned potential PET-OMat, relaxations of a supercell with a vacancy (71 atoms, 1 defect position): 75 s on 16 vCPUs (AMD EPYC).", "r²SCAN+U relaxation in a fixed cell, 18 runs (3×3×3 k-mesh, spin-polarised): from 6.9 min (71 atoms, 12 steps) to 50 min (71 atoms, 9 steps) on 16 vCPUs, summing to 7.0 h.", "r²SCAN+U single point, 2 runs (9 atoms, spin-polarised): 15 s (216 k-points) and 96 s (512 k-points) on 4 vCPUs (Intel Xeon).", "r²SCAN+U single point, 2 runs (71 atoms, 4×4×4 k-mesh, spin-polarised): 6.5 to 7.1 min each on 16 vCPUs (Intel Xeon).", "r²SCAN+U relaxation in a fixed cell (71 atoms, 3×3×3 k-mesh, spin-polarised, 15 steps): 1.9 h on 16 vCPUs (Intel Xeon).", "Together these used 146 vCPU-hours.", "Its runs, timed or not, include those on the perfect crystal, but not any shared ones behind its element's energy."]}}